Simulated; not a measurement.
{"formula": "TaSe2", "space_group": "Pm", "property": "refractive index and optical absorption", "method": {"name": "r²SCAN+rVV10 by independent particles, moved to HSE06's gap, without excitons, local fields, phonons or spin–orbit coupling", "program": "dft", "known_error": "In our test on PbTe, whose gap spin–orbit coupling nearly closes, this method falsely made it a solar cell of 28% efficiency."}, "notes": ["Spin–orbit coupling, which is left out, may change the gap and this spectrum.", "The onsets share the error of HSE06's gap. In our one test on a magnet of a 4d or 5d metal HSE06's gap was about 2 eV wider than the measured one, and in 44 magnetic insulators of 3d metals it missed by 0.7 eV on average.", "The remaining notes are on the crystal's structure and ground state.", "The ground state's two gaps alone don't show whether spin–orbit coupling has inverted the bands.", "The magnetic orders were compared without spin–orbit coupling, which is strong on Ta, and can change which is lowest.", "r²SCAN+rVV10 can choose the wrong magnetic order, or give one to a crystal that really has none."], "caution": "Some of these results are doubtful; see the notes after them.", "values": {"refractive_index_at_long_wavelengths": 4.65, "electronic_permittivity": 21.6, "refractive_index_at_589_nm": 2.92, "refractive_index_at_589_nm_by_polarisation": {"nearly perpendicular to the bc plane": 2.77, "at 5° from c": 2.81, "along b": 3.17}, "birefringence_at_long_wavelengths": 2.032, "birefringence_at_589_nm": 0.402, "abbe_number": null, "onset_of_direct_absorption_at_1_per_μm_eV": 0.59, "onset_above_band_gap_eV": 0.1, "onset_of_direct_absorption_at_10_per_μm_eV": 0.68, "direct_absorption_at_589_nm_per_μm": 11, "efficiency_of_an_ideal_solar_cell_0.5_μm_thick_by_direct_absorption_percent": 13.4}, "structure": {"cell": {"a": 5.969, "b": 3.456, "c": 6.794, "beta": 107.12}, "sites": [["Ta", "1a", 0, 0, 0], ["Ta", "1b", 0.4974, 0.5, 0.9999], ["Se", "1a", 0.245, 0, 0.7424], ["Se", "1a", 0.4179, 0, 0.258], ["Se", "1b", 0.7457, 0.5, 0.7447], ["Se", "1b", 0.9169, 0.5, 0.2558]], "relaxed_in": "r²SCAN+rVV10", "starting_structure": "a calculated one from the Alexandria database"}, "ground_state": {"method": "r²SCAN+rVV10", "program": "dft", "energy_above_hull_meV_per_atom": 0, "magnetic_order": "antiferromagnetic"}, "notes_on_the_results": {"notes": ["Spin–orbit coupling takes much of r²SCAN+rVV10's gap, so this spectrum, which lacks it, may be far from the real one.", "Every transition is moved up by 0.30 eV, which makes the least direct gap 0.59 eV, as in HSE06. The band gap in HSE06 is 0.49 eV, and without phonons nothing is absorbed between the two.", "The transition across r²SCAN+rVV10's least direct gap is weak: its Kane energy 2|p|²/m is 0.50 eV, as a mean over polarisations. The first transition at that point whose mean Kane energy is 1 eV or more lies 2.84 eV higher. But absorption is strong just above that gap, so the transition across the least direct gap doesn't describe the edge.", "Some polarisation reaches 1 per μm at 0.59 eV, and at 0.72 eV all of them do, a spread of 0.13 eV. The first polarisation lies along a and the last perpendicular to the ab plane, 88° apart.", "Up to 8 eV, the mean ε₂, smoothed by 0.1 eV, has peaks of 30 at 0.8 eV, 3.1 at 2.4 eV, 8.4 at 3.5 eV and 14 at 4.8 eV.", "Light of 589 nm lies above the direct gap, so the index there is the real part of a complex one, which we haven't tested and which can change fast with the wavelength. The mean index rises by 0.2588 from 656 to 486 nm, for an Abbe number of 7.4, which doesn't count, since the crystal absorbs at or near those wavelengths.", "Sunlight (AM1.5G) offers 66.8 mA/cm² above the band gap of 0.49 eV, of which a film 500 nm thick on a mirror, with no reflection at its front, absorbs 62.7 by direct transitions. With only the radiative loss of a perfect absorber with that gap, a film's efficiency would be 13.4%. That is as uncertain as the absorption near the edge.", "The shift exceeds the gap that it corrects, so the strength of the absorption near the edge is uncertain. Where that absorption is strong, the index is uncertain too, even at long wavelengths. In a magnet one shift for all transitions is crude, and those within an ion's own shell, which colour many such crystals, are missing. Local fields would lower the index and the absorption most for light polarised perpendicular to its layers. In our tests on four layered semiconductors, that index less the one within the layers was 0.2 to 0.6 too high, so a large birefringence may be half the real one, and a small one many times too small or of the wrong sign.", "HSE06 can hold up moments and open a false gap in a compound of a 4d or 5d metal that is really a metal, as many ruthenates and molybdates are.", "The remaining notes are on the crystal's structure and ground state.", "The crystal's structure is within 0.1 Å of space group R3m.", "The crystal's relaxation began in space group Fmm2 with 3 atoms in the primitive cell, and didn't keep that symmetry.", "Calculated moments can open a gap as narrow as this crystal's in one that is really a metal, as r²SCAN's do in TaSe₂, though a real gap may also be wider."]}, "run_times": {"this_property": ["HSE06 single point with band energies, 2 runs (12 atoms, 30 k-points, spin-polarised): 73 s (bands at 5 k-points) and 1.9 min (bands at 13 k-points) on 16 vCPUs (AMD EPYC).", "PBEsol+U single point (12 atoms, 15 k-points, spin-polarised): 11 s on 4 vCPUs (AMD EPYC).", "HSE06 single point (12 atoms, 30 k-points, spin-polarised): 31 s on 16 vCPUs (AMD EPYC).", "r²SCAN+rVV10 single point with independent-particle optics (12 atoms, 960 k-points, 240-point k-mesh for the optics, 161 bands, k·p interpolation between the k-points, spin-polarised): 3.0 min on 16 vCPUs (AMD EPYC).", "r²SCAN+rVV10 single point with independent-particle optics (12 atoms, 960 k-points, 1 k-point for the optics, 36 empty bands, spin-polarised): 2.2 min on 16 vCPUs (AMD EPYC).", "Together these used 2.4 vCPU-hours."]}}